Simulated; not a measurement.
{"formula": "GaAl7N8", "space_group": "Cm", "property": "band gap under pressure", "method": {"name": "r²SCAN, from cells of slightly less and more volume with the shape and atoms relaxed, at 0 K", "program": "dft", "known_error": "In our tests of r²SCAN on nine mostly stiff crystals without moments, the gap's dE/d ln V was on average 1.0 eV from the measured one and its dE/dP 7 meV per GPa, though a soft crystal's error per GPa can be many times that."}, "notes": ["The remaining notes are on the crystal's structure and ground state.", "The gap in r²SCAN is typically 20 to 30% too narrow, by our tests."], "values": {"gap_slope_with_pressure_meV_per_GPa": 40.7, "gap_slope_with_log_volume_eV": -8.51, "least_direct_gap_slope_with_log_volume_eV": null, "hydrostatic_bulk_modulus_GPa": 209}, "structure": {"cell": {"a": 10.018, "b": 6.231, "c": 7.364, "beta": 132.88}, "sites": [["Ga", "2a", 0, 0, 0], ["Al", "2a", 0.0854, 0, 0.6667], ["Al", "2a", 0.5012, 0, 0.0005], ["Al", "2a", 0.5827, 0, 0.666], ["Al", "4b", 0.2511, 0.2502, 0.5007], ["Al", "4b", 0.3348, 0.2494, 0.1681], ["N", "2a", 0.3109, 0, 0.0007], ["N", "2a", 0.3929, 0, 0.6667], ["N", "2a", 0.8053, 0, 1], ["N", "2a", 0.8928, 0, 0.6602], ["N", "4b", 0.0613, 0.2506, 0.5007], ["N", "4b", 0.1471, 0.2547, 0.1709]], "relaxed_in": "r²SCAN", "starting_structure": "an ordered model of a disordered alloy, made by putting other elements into a structure from the Materials Project or the Crystallography Open Database and relaxing it with the learned potential PET-OMat"}, "ground_state": {"method": "r²SCAN", "program": "dft", "energy_above_hull_meV_per_atom": 3, "band_gap_eV": 4.47, "magnetic_order": "none"}, "notes_on_the_results": {"notes": ["With 2% less and more volume (steps of 0.02 in ln V), and the shape and atoms relaxed, the pressure changes by +4.34 and −4.02 GPa, which is a bulk modulus of 209 GPa. Each 1% of volume changes a by 0.36%, b by 0.33% and c by 0.33%, and the angles too.", "The r²SCAN gap changes by +171 meV when squeezed and by −170 meV when stretched, so dE/d ln V is −8.51 eV and dE/dP is 40.7 meV per GPa.", "The least direct gap is given no slope, since the cell folds the bands of a smaller one."]}, "run_times": {"this_property": ["r²SCAN relaxation in a fixed cell, 7 runs (16 atoms, 245 k-points): from 9 s (2 steps) to 21 s (4 steps) on 16 vCPUs, summing to 1.8 min.", "r²SCAN single point with band energies, 2 runs (16 atoms, bands at 63 k-points): 12 s (60 k-points) and 12 s (63 k-points) on 4 vCPUs (AMD EPYC).", "r²SCAN single point with band energies (16 atoms, 63 k-points, bands at 63 k-points): 8 s on 16 vCPUs (AMD EPYC).", "Together these used 32 vCPU-minutes."]}}